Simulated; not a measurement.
{"formula": "Y4SiBiSe2", "space_group": "P2/m", "property": "orbital make-up of the electronic states", "method": {"name": "r²SCAN+rVV10, with Löwdin's projections of the states", "program": "our DFT code", "known_error": "In our tests on 61 crystals, our DFT code and VASP agreed within 0.05 eV on a centre and 1 point on a share nine times in ten, but another choice of orbitals often changes a share by 10 to 60% of itself, and typically moves a centre by 0.1 eV, or by 0.3 for an early metal's d and 0.7 for a metal's p."}, "notes": ["Our DFT code projects the states on free atoms' orbitals, made orthogonal by Löwdin's method, and our own script averages over energy, so counts and shares are approximate.", "A shell's centre is the mean energy of the middle 80% of its filled states, over all its element's atoms, and its marks are the means around their 10% and 90% points. Its count includes its share of the bonds, so a formally empty shell has one too.", "Energies are from the Fermi level, and states are counted down to −17 eV. A shell may have gaps between its marks, so its centre is a mean and needn't be a level. Weight in a distant band can pull a mark far out, and the centre too.", "Densities of states are of both spins, and are converged to about 5%, except beside narrow peaks and in dips. Those at the Fermi level are averaged over about 0.1 eV, so beside a steep edge they take in its tail.", "The rest of the states lies in shells that aren't named, such as most elements' outer s, or in no orbital, as between the atoms. Most metals' empty p shells aren't projected on, so their neighbours' counts and shares take in part of that weight.", "The d shell of Y is wide enough to take in part of the neighbours' states, so its weight in the filled states and at the Fermi level can be too high.", "These states are calculated without spin–orbit coupling, which would split Bi 6p and Se 4p."], "values": {"filled_shells": {"Y 4d": {"electrons_per_atom": 2.0, "centre_eV": null, "lower_mark_eV": null, "upper_mark_eV": -0.8}, "Si 3p": {"electrons_per_atom": 3.3, "centre_eV": -1.89, "lower_mark_eV": -3.3, "upper_mark_eV": -1.2}, "Bi 6s": {"electrons_per_atom": 1.5, "centre_eV": -11.39, "lower_mark_eV": -11.6, "upper_mark_eV": -10.8}, "Bi 6p": {"electrons_per_atom": 3.8, "centre_eV": -2.7, "lower_mark_eV": -4.2, "upper_mark_eV": -1.5}, "Se 4p": {"electrons_per_atom": 4.7, "centre_eV": -4.67, "lower_mark_eV": -5.6, "upper_mark_eV": -3.2}}, "states_at_the_fermi_level_per_eV_per_atom": 0.25, "mean_states_per_eV_per_atom_in_ranges_from_the_fermi_level": {"−1.5 to 0 eV": 0.27, "−0.3 to 0 eV": 0.21, "0 to 0.3 eV": 0.34, "0 to 1.5 eV": 0.46}, "shares_at_the_fermi_level_percent": {"Y 4d": 80, "Se 4p": 5, "Si 3p": 5, "Bi 6p": 5, "the rest": 6}, "states_at_the_fermi_level_per_eV_per_atom_of_its_element": {"Y 4d": 0.4, "Si 3p": 0.092, "Bi 6s": 0.002, "Bi 6p": 0.091, "Se 4p": 0.052}}, "structure": {"cell": {"a": 7.217, "b": 4.186, "c": 7.32, "beta": 109.51}, "sites": [["Y", "2m", 0.2506, 0, 0.7679], ["Y", "2n", 0.2423, 0.5, 0.2334], ["Si", "1a", 0, 0, 0], ["Bi", "1f", 0, 0.5, 0.5], ["Se", "1e", 0.5, 0.5, 0], ["Se", "1g", 0.5, 0, 0.5]], "relaxed_in": "r²SCAN+rVV10", "starting_structure": "a calculated one from the Alexandria database"}, "ground_state": {"method": "r²SCAN+rVV10", "program": "our DFT code", "energy_above_hull_meV_per_atom": 62, "magnetic_order": "none"}, "notes_on_the_results": {"notes": ["Part of Y 4d lies far down, among the s bands, which pull its lower mark down to −8.7 eV, and can pull its centre too, which comes out at −3.14 eV, so neither is given as a value.", "Within 1.5 eV of the Fermi level the density of states, per eV and atom and averaged over about 0.1 eV, is highest (0.69) at the upper end of that range. Within 1.5 eV of the Fermi level it is lowest (0.11) at −0.70 eV."]}, "run_times": {"this_property": ["Our DFT code, r²SCAN+rVV10 single point with density of states (8 atoms, 225 k-points, 1,600-point k-mesh for the density of states): 39 s on 16 vCPUs (AMD EPYC)."]}}